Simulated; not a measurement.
{"formula": "K2LaTa5O15", "space_group": "P4/mbm", "property": "lattice thermal conductivity", "of": {"temperature_K": 300}, "method": {"name": "harmonic phonons by finite displacements in r²SCAN", "program": "Our DFT code for the forces and phonopy 4.13 for the interpolation, with our own scripts for the force constants and sums", "known_error": "In our tests of r²SCAN, 11 of 136 crystals with a measured structure had an imaginary mode, and in 7 crystals whose lowest mode was at 20i to 73i cm⁻¹, VASP's lay within 9 cm⁻¹ of it."}, "notes": ["The values leave out spin–orbit coupling.", "The remaining notes are on the crystal's structure and ground state.", "In a wide-gap oxide of Ti, V, Nb, Ta, Mo or W, the gap in r²SCAN is typically 0 to 15% below the measured edge of absorption, by our tests."], "caution": "Some of these results are doubtful; see the notes after them.", "structure": {"cell": {"a": 12.606, "c": 3.921}, "sites": [["K", "4g", 0.1696, 0.6696, 0], ["La", "2a", 0, 0, 0], ["Ta", "2c", 0, 0.5, 0.5], ["Ta", "8j", 0.0765, 0.2144, 0.5], ["O", "2d", 0, 0.5, 0], ["O", "4h", 0.2838, 0.7838, 0.5], ["O", "8i", 0.0776, 0.1947, 0], ["O", "8j", 0.0019, 0.6571, 0.5], ["O", "8j", 0.0615, 0.8667, 0.5]], "relaxed_in": "r²SCAN", "starting_structure": "a calculated one from the Materials Project"}, "values": {"conductivity_W_per_m_K": null}, "ground_state": {"method": "r²SCAN", "program": "our DFT code", "energy_above_hull_meV_per_atom": 0, "magnetic_order": "none"}, "notes_on_the_results": {"notes": ["No conductivity was calculated, since the Boltzmann equation needs every phonon to be real.", "There are imaginary modes at 6 of the 6 wavevectors that were calculated. The lowest calculated mode is 67i cm⁻¹ at Γ. It has 88% of its kinetic energy on Ta and 11% on O, and moves the atoms mostly along c. Ta moves furthest. So the crystal would distort at 0 K, unless zero-point motion prevents it. Heat can make such a structure stable, which harmonic phonons can't show."]}, "run_times": {"this_property": ["Our DFT code, r²SCAN single point (46 atoms, 32 k-points): 44 s on 4 vCPUs (AMD EPYC).", "Our DFT code, r²SCAN single point, 103 runs: from 21 s (46 atoms, 32 k-points) to 81 s (92 atoms, 16 k-points) on 16 vCPUs (AMD EPYC), summing to 84 min.", "Our DFT code, r²SCAN DFPT permittivity and Born charges with their ground state (46 atoms, 16 k-points, further k-points of its own for the field's response): 54 s on 16 vCPUs (AMD EPYC).", "phonopy, phonon spectrum and thermal properties from given force constants (46 atoms): 10 s on 4 vCPUs (AMD EPYC).", "phonopy, phonon density of states from given force constants (46 atoms): 5 s on 4 vCPUs (AMD EPYC).", "Together these used 23 vCPU-hours."]}}